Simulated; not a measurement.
{"material": "amorphous SiO₂/largely crystalline HfO₂ with an oxide layer of Sm, at 10.9×10¹⁴ cations/cm²", "family": "thinner and thicker dipole layers between amorphous silica and largely crystalline hafnia", "design": {"dopant": "Sm", "codopant": null, "share": 50, "cations": 12}, "added_cations_1e14_per_cm2": {"Sm": 10.88}, "method": "Learned potentials made this structure. NEP89 quenched the two films, and PET-MAD relaxed them, and then, with every mass set to 25 u, melted the middle of the stack at 5000 K, held it at 3200 K for 4.5 ps, cooled it to 1400 K in 9 ps and then to 100 K, and relaxed it. r²SCAN in our DFT code at 500 eV (PAW, Γ point, dipole correction) then relaxed it for up to 12 steps, towards 0.12 eV/Å. Atoms tagged 0 stayed where the potentials put them, and those tagged 2 moved as one body. The undoped stacks' and crystalline oxides' values were calculated beforehand in our DFT code, with the same PAW files. A threshold shift is the vacuum step of a blank, which is the same stack with a layer of HfO₂, less this stack's. The learned potential is poor for open 4f shells, so it melted Y in place of Sm, and only the DFT relaxation tells the two apart. There Sm is trivalent, with its 4f electrons held in the core, so their levels are left out of the gap. The blank's layer has as many cations as this one. What HSE06 adds to the blank is taken from a blank with eight. No cell was tested for whether bonds still join the silica to the hafnia.", "check_against_measurements": "At this dose the method failed its check. With La, Al and Y, mean shifts from the blank were 0.37 V off, where predicting no shift gives 0.29, though the three came out in the measured order. From the stack with no layer, which wasn't the check's zero, they were 0.20 V off. The measured values were interpolated or scaled from other doses, and the other elements and quantities are unchecked at this one. No measured shift was compared for Sm.", "limits": "There is no silicon channel, gate metal or fixed charge, and the layer was put at the interface by hand. The potentials have no explicit long-range electrostatics. PET-MAD's energies favour large dipoles more than r²SCAN's do, so it probably exaggerates differences between layers. The slab's free faces can set its gap. The melt's height is fixed by an assumed volume for each oxide, which the added thickness mostly repeats.", "note": "This is one small glass. Its step scatters from glass to glass by 0.6 to 1.2 V, depending on the layer, so only the mean of many is a prediction. A state's shares are as our DFT code divides it among the atoms, and another division would give other shares.", "caution": "Some of these results are doubtful; see the notes after them.", "zero_of_the_shifts": "The blank only adds HfO₂ to HfO₂, which should shift nothing, yet its vacuum step lies 0.41 ± 0.05 V from that of the stack with no layer, for an unknown cause. So the zero of these shifts is unsure by about that much, and those from the blank were mostly more negative than the measured ones.", "threshold_shift_of_all_cells_V": {"mean": -0.687, "standard_error": 0.083, "cells": 125, "mean_from_the_stack_with_no_layer": -0.275}, "r2SCAN": {"vacuum_step_hafnia_less_silica_eV": -1.448, "slab_gap_eV": 3.687, "highest_filled_state_shares": {"Si": 0.04, "O": 0.95, "Hf": 0.0, "Sm": 0.01}, "lowest_empty_state_shares": {"Si": 0.0, "O": 0.44, "Hf": 0.56, "Sm": 0.01}, "threshold_shift_V": -0.482, "largest_force_left_eV_per_angstrom": 0.083, "dopants": {"Sm": {"effective_coordination_number": 5.34, "oxygen_bond_angstrom": 2.316, "share_of_its_oxygens_on_Si": 0.4, "share_of_its_oxygens_on_Hf": 0.67}}, "Si_O_Si_bridges": 39, "oxygens_on_one_Si": 18, "O_O_bonds": 0}, "structure_from_the_learned_potentials": {"cell_angstrom": [10.5, 10.5, 31.0], "elements": "Si Si O O Si O O Si O Si Si Si O O O O Si Si O O O O Si O O O O O Si O Si O O O O O Si O Si O Si O O O O O O O O O Si O Si Si Si Si O Si O O O O O Si Si O O O O O O Si O Hf O Hf O O O O O O O O O Hf O Hf Hf O O O O O O Hf Hf O Hf Hf O O O O O O Hf Hf O Hf Hf Hf O O Hf O Hf O O Hf O Hf O O Hf Hf O Hf O O O O O O Hf O O O O Hf O Hf O O O O Sm Sm Sm Sm O Sm O O Sm O O O O O O O O O Sm O Sm O Sm Sm Sm Sm O O", "tags": "011000010001101000101101010110100101011010111000000101110001111011010101222121111121211212211212111121122221112122212222222212112221112211221111111111111111111111111111111111", "positions_angstrom": [[4.136, 7.156, 6.601], [0.093, 2.947, 15.177], [7.528, 2.277, 11.158], [8.192, 3.64, 8.919], [0.783, 10.255, 6.253], [3.46, 0.611, 9.285], [5.888, 6.121, 8.82], [5.781, 8.035, 11.875], [10.328, 5.417, 8.198], [1.398, 2.364, 6.746], [1.23, 7.497, 6.172], [9.816, 8.932, 12.793], [9.051, 9.535, 11.446], [1.045, 3.868, 6.323], [2.508, 2.832, 10.242], [9.166, 0.664, 9.118], [3.33, 0.616, 7.678], [4.938, 7.411, 9.216], [0.74, 9.528, 13.27], [4.761, 0.127, 7.138], [6.589, 3.213, 17.198], [5.516, 9.569, 12.287], [5.347, 4.935, 7.798], [3.309, 0.739, 11.858], [4.253, 4.158, 8.707], [8.887, 8.978, 14.129], [7.31, 9.97, 7.354], [1.196, 6.591, 10.258], [8.774, 7.981, 10.916], [4.71, 5.647, 6.482], [8.549, 3.3, 10.517], [0.608, 2.029, 8.128], [0.932, 1.259, 5.618], [1.094, 0.628, 10.347], [3.703, 7.352, 8.16], [3.225, 5.195, 10.984], [5.804, 9.42, 7.422], [4.912, 3.15, 11.172], [9.914, 4.627, 12.864], [8.168, 1.87, 6.972], [10.491, 1.492, 9.527], [9.794, 10.191, 6.849], [1.241, 4.035, 15.559], [6.755, 5.579, 14.823], [3.064, 7.877, 18.472], [0.265, 6.257, 5.729], [1.03, 7.616, 7.802], [5.348, 8.243, 6.354], [2.071, 10.156, 7.271], [5.714, 8.797, 8.926], [7.937, 3.423, 7.346], [10.071, 2.718, 10.461], [8.584, 0.428, 7.596], [2.602, 1.24, 10.509], [3.805, 3.841, 10.274], [1.938, 5.964, 11.563], [6.418, 3.913, 7.169], [10.377, 4.962, 6.636], [2.784, 7.264, 5.744], [4.599, 7.588, 10.794], [9.74, 5.662, 14.137], [0.964, 4.915, 12.395], [9.91, 3.177, 13.679], [0.256, 6.779, 8.967], [5.693, 6.819, 14.716], [7.208, 7.642, 11.188], [2.973, 2.084, 7.048], [9.375, 7.528, 9.488], [0.846, 8.879, 5.402], [8.846, 4.559, 11.628], [8.918, 4.305, 6.391], [5.437, 10.262, 18.995], [3.546, 0.268, 25.534], [10.166, 7.266, 24.071], [6.032, 2.017, 23.77], [0.112, 5.411, 20.582], [6.03, 5.516, 23.778], [7.678, 3.144, 20.843], [4.312, 6.569, 15.56], [0.085, 9.801, 18.777], [0.36, 7.802, 15.805], [1.745, 9.934, 16.97], [0.78, 9.015, 23.778], [5.963, 6.766, 18.393], [0.778, 5.517, 23.784], [1.196, 7.899, 17.756], [6.149, 1.184, 19.402], [2.253, 2.017, 25.162], [8.494, 10.205, 18.296], [8.794, 3.765, 25.539], [8.755, 2.022, 23.575], [8.474, 0.287, 16.387], [10.139, 0.222, 21.991], [3.508, 2.024, 23.578], [8.335, 5.516, 20.124], [10.165, 3.766, 24.067], [5.985, 2.011, 21.336], [7.526, 0.561, 21.638], [2.789, 0.782, 15.948], [9.342, 1.852, 21.188], [6.03, 9.016, 23.775], [10.349, 4.207, 18.951], [10.18, 3.718, 21.878], [3.506, 9.014, 23.582], [3.544, 3.766, 25.537], [8.752, 5.515, 23.582], [2.252, 5.515, 25.167], [3.812, 9.078, 21.414], [2.036, 9.513, 20.636], [6.99, 9.072, 21.67], [2.252, 9.015, 25.166], [1.818, 0.43, 19.053], [8.794, 0.269, 25.529], [8.793, 7.266, 25.541], [7.501, 9.015, 25.163], [3.869, 4.573, 18.042], [10.169, 0.267, 24.062], [6.353, 3.765, 25.588], [3.503, 5.515, 23.581], [7.503, 2.017, 25.159], [3.543, 7.265, 25.535], [4.918, 0.267, 24.064], [6.355, 0.268, 25.588], [1.103, 3.765, 25.594], [7.367, 5.16, 21.901], [7.501, 5.515, 25.165], [4.66, 1.211, 16.398], [7.876, 6.973, 18.719], [1.106, 0.267, 25.588], [1.103, 7.268, 25.598], [6.353, 7.267, 25.591], [0.195, 7.075, 19.282], [8.244, 8.849, 20.032], [4.168, 2.482, 20.456], [4.915, 3.766, 24.063], [8.755, 9.012, 23.58], [4.917, 0.187, 22.007], [1.958, 4.787, 20.395], [0.781, 2.018, 23.775], [4.916, 7.264, 24.065], [7.214, 7.113, 21.889], [4.166, 6.465, 17.607], [10.311, 6.972, 21.951], [6.492, 8.115, 15.306], [3.867, 0.085, 18.887], [4.646, 7.471, 21.998], [6.307, 10.393, 15.527], [10.444, 8.822, 20.917], [1.682, 4.15, 17.895], [7.313, 3.42, 15.22], [8.998, 1.466, 19.219], [1.443, 6.142, 14.772], [2.288, 7.045, 12.74], [8.378, 5.681, 17.317], [4.702, 2.554, 18.181], [5.351, 7.113, 13.148], [0.896, 1.49, 15.192], [9.329, 3.056, 16.197], [2.375, 2.009, 17.727], [9.745, 7.399, 12.132], [1.964, 6.167, 16.967], [3.498, 9.989, 14.651], [5.548, 9.114, 20.163], [8.733, 8.314, 17.43], [10.324, 9.989, 15.451], [6.384, 9.803, 17.774], [3.012, 9.267, 12.762], [1.102, 1.76, 20.327], [5.813, 1.426, 12.042], [8.548, 7.028, 15.516], [2.397, 3.025, 21.508], [8.38, 3.611, 18.418], [6.497, 1.665, 14.159], [5.679, 3.939, 22.052]]}, "structure_after_r2SCAN": {"cell_angstrom": [10.5, 10.5, 31.0], "elements": "Si Si O O Si O O Si O Si Si Si O O O O Si Si O O O O Si O O O O O Si O Si O O O O O Si O Si O Si O O O O O O O O O Si O Si Si Si Si O Si O O O O O Si Si O O O O O O Si O Hf O Hf O O O O O O O O O Hf O Hf Hf O O O O O O Hf Hf O Hf Hf O O O O O O Hf Hf O Hf Hf Hf O O Hf O Hf O O Hf O Hf O O Hf Hf O Hf O O O O O O Hf O O O O Hf O Hf O O O O Sm Sm Sm Sm O Sm O O Sm O O O O O O O O O Sm O Sm O Sm Sm Sm Sm O O", "tags": "011000010001101000101101010110100101011010111000000101110001111011010101222121111121211212211212111121122221112122212222222212112221112211221111111111111111111111111111111111", "positions_angstrom": [[4.136, 7.156, 6.601], [0.199, 2.739, 14.998], [7.601, 2.189, 11.088], [8.192, 3.64, 8.919], [0.783, 10.255, 6.253], [3.46, 0.611, 9.285], [5.888, 6.121, 8.82], [5.724, 7.77, 11.912], [10.328, 5.417, 8.198], [1.398, 2.364, 6.746], [1.23, 7.497, 6.172], [9.655, 8.925, 12.798], [8.894, 9.467, 11.418], [1.045, 3.868, 6.323], [2.498, 2.818, 10.227], [9.166, 0.664, 9.118], [3.33, 0.616, 7.678], [4.938, 7.411, 9.216], [0.603, 9.432, 13.248], [4.761, 0.127, 7.138], [6.525, 3.048, 16.91], [5.53, 9.251, 12.508], [5.347, 4.935, 7.798], [3.307, 0.699, 11.831], [4.253, 4.158, 8.707], [8.684, 8.996, 14.101], [7.31, 9.97, 7.354], [1.221, 6.567, 10.224], [8.687, 7.892, 10.921], [4.71, 5.647, 6.482], [8.568, 3.268, 10.482], [0.608, 2.029, 8.128], [0.932, 1.259, 5.618], [1.092, 0.598, 10.339], [3.703, 7.352, 8.16], [3.292, 5.146, 10.938], [5.804, 9.42, 7.422], [4.947, 3.037, 11.069], [9.974, 4.436, 12.747], [8.168, 1.87, 6.972], [10.499, 1.478, 9.518], [9.794, 10.191, 6.849], [1.395, 3.788, 15.315], [6.743, 5.14, 14.63], [3.125, 7.615, 18.457], [0.265, 6.257, 5.729], [1.03, 7.616, 7.802], [5.348, 8.243, 6.354], [2.071, 10.156, 7.271], [5.714, 8.797, 8.926], [7.937, 3.423, 7.346], [10.105, 2.722, 10.433], [8.584, 0.428, 7.596], [2.592, 1.235, 10.505], [3.833, 3.782, 10.244], [1.947, 5.824, 11.467], [6.418, 3.913, 7.169], [10.377, 4.962, 6.636], [2.784, 7.264, 5.744], [4.524, 7.598, 10.769], [9.855, 5.432, 14.022], [0.989, 4.712, 12.19], [9.952, 2.962, 13.52], [0.256, 6.779, 8.967], [5.624, 6.315, 14.542], [7.129, 7.487, 11.116], [2.973, 2.084, 7.048], [9.376, 7.497, 9.514], [0.846, 8.879, 5.402], [8.829, 4.506, 11.588], [8.918, 4.305, 6.391], [5.249, 9.969, 18.718], [3.375, 0.16, 25.281], [9.994, 7.158, 23.818], [5.861, 1.909, 23.518], [-0.018, 5.356, 20.408], [5.858, 5.408, 23.525], [7.488, 3.092, 20.633], [4.239, 6.082, 15.397], [-0.161, 9.876, 18.368], [0.322, 7.608, 15.776], [1.813, 9.639, 16.868], [0.609, 8.907, 23.525], [5.954, 6.505, 18.208], [0.607, 5.409, 23.531], [1.257, 7.707, 17.659], [6.171, 0.806, 19.117], [2.082, 1.909, 24.91], [8.085, 10.282, 18.112], [8.623, 3.657, 25.286], [8.584, 1.914, 23.322], [8.116, 0.406, 16.24], [10.067, 0.241, 21.754], [3.337, 1.916, 23.326], [8.183, 5.523, 19.959], [9.994, 3.658, 23.814], [5.864, 1.877, 21.105], [7.43, 0.478, 21.44], [2.724, 0.471, 15.692], [9.201, 1.824, 20.969], [5.859, 8.908, 23.522], [10.207, 4.128, 18.862], [10.06, 3.641, 21.657], [3.335, 8.906, 23.329], [3.372, 3.658, 25.284], [8.581, 5.407, 23.329], [2.08, 5.407, 24.914], [3.632, 8.863, 21.064], [1.837, 9.372, 20.3], [6.762, 9.044, 21.45], [2.08, 8.907, 24.913], [1.64, 0.321, 18.789], [8.623, 0.161, 25.276], [8.622, 7.158, 25.288], [7.329, 8.907, 24.91], [3.792, 4.344, 18.011], [9.997, 0.159, 23.809], [6.182, 3.657, 25.335], [3.332, 5.407, 23.328], [7.331, 1.909, 24.906], [3.372, 7.157, 25.282], [4.747, 0.159, 23.811], [6.184, 0.16, 25.335], [0.932, 3.657, 25.341], [7.122, 5.145, 21.66], [7.329, 5.407, 24.912], [4.551, 1.024, 15.99], [7.829, 6.991, 18.482], [0.934, 0.159, 25.336], [0.932, 7.16, 25.345], [6.181, 7.159, 25.338], [0.007, 7.029, 19.066], [8.015, 8.809, 19.784], [4.126, 2.237, 20.18], [4.744, 3.658, 23.81], [8.583, 8.904, 23.327], [4.848, -0.048, 21.731], [1.846, 4.822, 20.216], [0.609, 1.91, 23.522], [4.744, 7.156, 23.812], [7.012, 7.084, 21.732], [4.144, 6.181, 17.494], [10.137, 6.904, 21.745], [6.361, 7.646, 15.1], [3.73, -0.062, 18.694], [4.396, 7.282, 21.746], [6.097, 9.96, 15.073], [10.189, 8.793, 20.681], [1.539, 3.884, 17.754], [7.438, 2.955, 14.937], [8.83, 1.437, 19.051], [1.566, 5.977, 14.676], [2.266, 6.882, 12.647], [8.433, 5.661, 17.178], [4.654, 2.293, 17.847], [5.316, 6.616, 12.962], [0.891, 1.236, 14.988], [9.524, 2.89, 16.101], [2.286, 1.745, 17.408], [9.598, 7.358, 12.195], [1.968, 5.98, 16.917], [3.472, 9.537, 14.55], [5.379, 8.856, 19.907], [8.509, 8.391, 17.14], [10.091, 9.842, 15.673], [6.08, 9.488, 17.445], [2.829, 9.107, 12.564], [1.026, 1.773, 19.983], [5.835, 1.143, 11.756], [8.511, 6.8, 15.272], [2.35, 2.99, 21.288], [8.18, 3.622, 18.281], [6.444, 1.326, 13.832], [5.442, 3.812, 21.807]]}, "notes_on_the_results": {"known_limit": "Where our DFT code holds a lanthanide's 4f shell in the core, it uses pslibrary's PAW files with an added f projector. That projector was set by agreement with VASP, so a repeat in VASP isn't wholly independent. "}, "run_times": ["melt and quench of 2 cells with the learned potential PET-MAD, 64 runs (174 atoms): 2,109 to 6,602 s each on 4 vCPUs (AMD EPYC, Intel Xeon).", "r²SCAN relaxation in our DFT code, 126 runs (174 atoms): 210 to 1,578 s each on 16 vCPUs (AMD EPYC, Intel Xeon).", "HSE06 single point in our DFT code, 4 runs (174 atoms): 785 to 1,140 s each on 16 vCPUs (AMD EPYC, Intel Xeon)."]}